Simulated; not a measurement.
{"formula": "FeRhAl2", "space_group": "I4/mmm", "property": "electric field gradients and quadrupole couplings", "method": {"name": "r²SCAN", "program": "dft", "known_error": "In our tests on 74 crystals, none a known magnet or with a U, 83 quadrupole couplings lay typically 10% from the measured ones, but small ones can be far off, and in four salts with nearly degenerate d orbitals Fe's Mössbauer splittings were mostly 1.6 to 3 times too large."}, "notes": ["The gradients are for atoms at rest. Vzz is the tensor's principal value of largest size. A coupling is the size of eQVzz/h, for the isotope's tabulated quadrupole moment Q (Stone, IAEA, INDC(NDS)-0833, 2021).", "The gradients are those of the magnetic state, whose order, uneven filling of the orbitals or slight distortion can give a site a gradient or an asymmetry that the structure's symmetry forbids. Where it makes a site's atoms differ, the largest is given. An NQR line leaves out the hyperfine field of that order, which would split it.", "The remaining notes are on the crystal's structure and ground state.", "r²SCAN puts the magnetic metals Cr, Fe and Co too low in energy beside many of their compounds, so one that has been made can seem unstable, most of all where that element is among its competing phases.", "r²SCAN can give a metal moments that are too large, or that the real one lacks, and can choose the wrong order."], "caution": "Some of these results are doubtful; see the notes after them.", "values": {"sites": {"Fe": {"Vzz_1e21_V_per_m2": -4.16, "asymmetry": 0.0}, "Rh": {"Vzz_1e21_V_per_m2": 4.0, "asymmetry": 0.0}, "Al": {"Vzz_1e21_V_per_m2": -0.47, "asymmetry": 0.0, "Vzz_axis": "along c", "isotope": "27Al", "quadrupole_coupling_size_MHz": 1.65, "highest_NQR_line_MHz": 0.495}}}, "structure": {"cell": {"a": 4.042, "c": 6.346}, "sites": [["Fe", "2a", 0, 0, 0], ["Rh", "2b", 0, 0, 0.5], ["Al", "4d", 0, 0.5, 0.25]], "relaxed_in": "r²SCAN", "starting_structure": "a calculated one from the Materials Project"}, "ground_state": {"method": "r²SCAN", "program": "dft", "energy_above_hull_meV_per_atom": 30, "magnetic_order": "antiferromagnetic"}, "notes_on_the_results": {"notes": ["By Löwdin's projections, Al's p orbital along the axis of Vzz holds 0.82 electrons, and the two across it 0.76 each on average. These counts move charge from anions to cations, so they compare only between sites with like neighbours, and to about 0.03 electron. In our tests an imbalance of under 0.2 electron followed the gradient poorly.", "At Fe and Rh, a coarser mesh of k-points may change the gradient by up to a quarter, or by 0.04 × 10²¹ V/m² where it is small.", "The remaining notes are on the crystal's structure and ground state.", "The crystal's relaxation began in space group Fm-3m with 4 atoms in the primitive cell, and didn't keep that symmetry."]}, "run_times": {"this_property": ["r²SCAN single point with electric field gradients, 2 runs (8 atoms, spin-polarised): 18 s (1,694 k-points) and 31 s (3,528 k-points) on 16 vCPUs (AMD EPYC).", "r²SCAN single point (8 atoms, 810 k-points, spin-polarised): 88 s on 4 vCPUs (Intel Xeon).", "Together these used 19 vCPU-minutes."]}}